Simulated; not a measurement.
{"formula": "Pd3Au2Bi2", "space_group": "C2/m", "property": "electric field gradients and quadrupole couplings", "method": {"name": "r²SCAN", "program": "our DFT code", "known_error": "These runs use's own PAW data, which differ from the ground state's."}, "notes": ["Spin–orbit coupling is left out, which can move the gradients at and beside Au and Bi. In our tests it moved some heavy elements' by next to nothing, and Bi's in Bi₂Se₃ by over half."], "caution": "Some of these results are doubtful; see the notes after them.", "structure": {"cell": {"a": 8.997, "b": 4.428, "c": 6.985, "beta": 104.05}, "sites": [["Pd", "2a", 0, 0, 0], ["Pd", "4i", 0.2796, 0, 0.83], ["Au", "4i", 0.1445, 0, 0.4184], ["Bi", "4i", 0.4168, 0, 0.2294]], "relaxed_in": "r²SCAN", "starting_structure": "a calculated one from the Alexandria database"}, "values": {"sites": {"Pd1": {"Vzz_1e21_V_per_m2": -3.91, "asymmetry": 0.27, "isotope": "105Pd", "quadrupole_coupling_size_MHz": 62.3, "highest_NQR_line_MHz": 18.4}, "Pd2": {"Vzz_1e21_V_per_m2": 1.88, "asymmetry": 0.19, "isotope": "105Pd", "quadrupole_coupling_size_MHz": 30.0, "highest_NQR_line_MHz": 8.93}, "Au": {"Vzz_1e21_V_per_m2": -10.6, "asymmetry": 0.71, "isotope": "197Au", "quadrupole_coupling_size_MHz": 140, "highest_NQR_line_MHz": 75.5}, "Bi": {"Vzz_1e21_V_per_m2": 11.3, "asymmetry": 0.43, "Vzz_axis": "along a (towards a neighbouring Pd)", "isotope": "209Bi", "quadrupole_coupling_size_MHz": 116, "highest_NQR_line_MHz": 19.0}}}, "ground_state": {"method": "r²SCAN", "program": "our DFT code", "energy_above_hull_meV_per_atom": 75, "magnetic_order": "none"}, "notes_on_the_results": {"notes": ["The gradients are for atoms at rest. Vzz is the tensor's principal value of largest size. A coupling is the size of eQVzz/h, for the isotope's tabulated quadrupole moment Q (Stone, IAEA, INDC(NDS)-0833, 2021, and for Bi arXiv:2503.19488). A site's number counts its element's sites in the structure's order.", "By Löwdin's projections in our DFT code, Bi's p orbital along the axis of Vzz holds 1.03 electrons, and the two across it 1.07 each on average. These counts move charge from anions to cations, so they compare only between sites with like neighbours, and to about 0.03 electron. In our tests an imbalance of under 0.2 electron followed the gradient poorly.", "The gradient at Pd1 and Pd2 is what is left of large parts that cancel. In our repeats of gradients over 0.3 × 10²¹ V/m² that passed our other checks, our DFT code's and VASP's sizes differed by over a quarter at 3 of 36 sites of Pd.", "The gradient at Au is less sure than the known error says. Those of linear gold(I) were 11 to 38% too small, and those of square-planar gold(III) up to 1.9 mm/s off, most of all where the measured one is near zero.", "At Pd1, Pd2 and Au, a coarser mesh of k-points may change the gradient by up to a quarter, or by 0.04 × 10²¹ V/m² where it is small.", "The remaining notes are on the crystal's structure and ground state.", "The crystal's relaxation began in space group P-1 with 7 atoms in the primitive cell, and ended within 0.03 Å of the higher symmetry of space group C2/m."]}, "run_times": {"this_property": ["Our DFT code, r²SCAN single point with electric field gradients (7 atoms, 3,040 k-points): 2.7 min on 16 vCPUs (Intel Xeon).", "Our DFT code, r²SCAN single point with electric field gradients on a coarser k-mesh as a check (7 atoms, 1,560 k-points): 52 s on 16 vCPUs (Intel Xeon).", "Our DFT code, r²SCAN single point (7 atoms, 720 k-points): 25 s on 16 vCPUs (AMD EPYC).", "Together these used 63 vCPU-minutes."]}}